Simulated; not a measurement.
{"formula": "NaMgCrF6", "space_group": "P-31c", "property": "band gap", "method": {"name": "HSE06, without phonons or spin–orbit coupling", "program": "dft", "known_error": "In our tests on 44 magnetic insulators of 3d metals, HSE06 missed the measured gap, mostly an edge of absorption, by 0.7 eV on average, and was usually too wide."}, "notes": ["HSE06's band edges were sought on its k-mesh, at points where the ground state's bands lie at or near their edges, and where its own levels pointed to a narrower gap. So a place that symmetry doesn't fix is usually taken from those bands, and is only rough.", "Excitations within a partly filled d shell can absorb light far below this gap.", "Coordinates of k are in the reciprocal axes of the conventional cell.", "The remaining notes are on the crystal's structure and ground state.", "r²SCAN+U can choose the wrong magnetic order, or give one to a crystal that really has none."], "caution": "The crystal's structure or ground state is in some doubt; see the notes after the results.", "structure": {"cell": {"a": 5.167, "c": 9.629}, "sites": [["Na", "2b", 0, 0, 0], ["Mg", "2c", "1/3", "2/3", 0.25], ["Cr", "2d", "2/3", "1/3", 0.25], ["F", "12i", 0.0106, 0.3668, 0.6422]], "relaxed_in": "r²SCAN+U (U = 1 eV on Cr)", "starting_structure": "a calculated one from the Alexandria database"}, "values": {"band_gap_eV": 6.05, "gap_type": "direct", "valence_top_at": "near k = (0.5, 0, 0.27)", "conduction_bottom_at": "near k = (0.5, 0, 0.27)", "least_direct_gap_eV": 6.05, "sizes_of_the_largest_moments_within_atomic_spheres_μB": {"Cr": 2.44}}, "ground_state": {"method": "r²SCAN+U", "program": "dft", "energy_above_hull_meV_per_atom": 7, "band_gap_eV": 4.28, "magnetic_order": "ferromagnetic", "kind_of_order_is_decided_in_this_method": false}, "notes_on_the_results": {"notes": ["Both edges belong to the majority spin.", "The conduction bands are as low at M, to within 0.01 eV.", "The remaining notes are on the crystal's structure and ground state.", "The magnetic order is undecided, since the lowest states are too close to rank with confidence."]}, "run_times": {"this_property": ["HSE06 single point with band energies (18 atoms, 32 k-points, bands at 4 k-points, spin-polarised): 87 s on 16 vCPUs (Intel Xeon)."]}}